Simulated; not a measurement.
{"formula": "Sr2Pd4Sn3Sb", "space_group": "P-4m2", "property": "Mössbauer parameters", "of": {"nucleus": "121Sb"}, "method": {"name": "r²SCAN", "program": "dft", "known_error": "In our tests its isomer shifts missed 16 measured ones by 0.5 mm/s on average, and its quadrupole couplings missed 83 measured ones of various elements, three of them Sb's, by 10% in the median."}, "notes": ["The parameters are for atoms at rest. Velocities are for the γ ray of 37.13 keV. The coupling is eQVzz, for the ground level's tabulated quadrupole moment Q of −543 mb (Stone, IAEA, INDC(NDS)-0833, 2021).", "The isomer shift is against InSb, from the density at the nucleus by a straight line that is fitted to the measured shifts of 16 sites. In our tests that line put InSb itself at +0.47 mm/s, and not at zero. How well it ranks similar crystals hasn't been tested.", "Spin–orbit coupling is left out, which can move the gradients at and beside Sn and Sb. In our tests it moved some heavy elements' by next to nothing, and Bi's in Bi₂Se₃ by over half."], "structure": {"cell": {"a": 4.709, "c": 10.573}, "sites": [["Sr", "2g", 0, 0.5, 0.2464], ["Pd", "1a", 0, 0, 0], ["Pd", "1b", 0.5, 0.5, 0], ["Pd", "2g", 0, 0.5, 0.6291], ["Sn", "1c", 0.5, 0.5, 0.5], ["Sn", "2g", 0, 0.5, 0.8814], ["Sb", "1d", 0, 0, 0.5]], "relaxed_in": "r²SCAN", "starting_structure": "a calculated one from the Alexandria database"}, "values": {"sites": {"Sb": {"isomer_shift_mm_per_s": 0.19, "quadrupole_coupling_mm_per_s": 7.96, "Vzz_1e21_V_per_m2": -18.1, "asymmetry": 0, "Vzz_axis": "along c"}}}, "ground_state": {"method": "r²SCAN", "program": "dft", "energy_above_hull_meV_per_atom": 25, "magnetic_order": "none"}, "notes_on_the_results": {"notes": ["By Löwdin's projections, Sb's valence shell holds 1.57 s and 3.42 p electrons, of which the p orbital along the axis of Vzz holds 1.28 electrons, and the two across it 1.07 each on average. These counts move charge from anions to cations, so they compare only between sites with like neighbours, and to about 0.03 electron. In our tests such counts followed large changes of a gradient, but not always those of about 10%. In a few test crystals an s electron was worth about −19 mm/s of shift, and a p electron +1."]}, "run_times": {"this_property": ["r²SCAN single point with electric field gradients (10 atoms, 1,690 k-points): 28 s on 16 vCPUs (AMD EPYC).", "r²SCAN single point with electric field gradients (10 atoms, 768 k-points): 56 s on 4 vCPUs (AMD EPYC).", "r²SCAN single point (10 atoms, 384 k-points): 48 s on 4 vCPUs (AMD EPYC).", "Together these used 14 vCPU-minutes."]}}